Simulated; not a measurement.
{"formula": "ReB4", "space_group": "P6_3/mmc", "property": "the elastic constants, and the bulk, shear and Young's moduli", "method": {"name": "small strains, starting from the crystal as relaxed in vdW-DF2", "program": "VASP 6.6.1", "run_in": "vdW-DF2", "as_run": ["VASP strained the relaxed crystal, in vdW-DF2."], "by_quantity": ["bulk modulus: vdW-DF2, Hill's mean"], "in_general": "The cell is strained slightly along each independent direction, its atoms are relaxed, and the elastic constants are read from the stresses, in the ground state's own method and magnetic order. The moduli are Hill's means for a dense polycrystal at 0 K. They say how a perfect crystal gives at first, and nothing of when it yields or breaks. Our DFT code, VASP or ABINIT gives the forces and stresses, and our own scripts fit the constants to them. Outside our DFT code they also relax the atoms, and they correct VASP's stress for its cutoff."}, "notes": ["VASP strained the relaxed crystal, in vdW-DF2."], "values": {"bulk_modulus_in_GPa": 278, "shear_modulus_in_GPa": 191, "Young's_modulus_in_GPa": 466}, "structure": {"cell": {"a": 2.979, "c": 10.923}, "sites": [["Re", "2c", "1/3", "2/3", 0.25], ["B", "4f", "1/3", "2/3", 0.042], ["B", "4f", "1/3", "2/3", 0.6134]], "relaxed_in": "vdW-DF2", "starting_structure": "a guess, made by putting its elements into the structure of WB4 from the Open Quantum Materials Database"}, "notes_on_the_results": {"notes": ["Elastic constants in GPa (atoms relaxed under strains of about 2%, x along a and y in the plane of a and b): C₁₁ = 519, C₁₂ = 98.3, C₁₃ = 109, C₃₃ = 914, C₄₄ = 131.", "A polycrystal, by Hill's mean: bulk modulus 278 GPa, shear modulus 191 GPa, Young's modulus 466 GPa, Poisson's ratio 0.22."]}, "run_times": {"this_calculation": ["The learned potential PET-OMat, finite-difference Hessian to precondition DFT's relaxation, 4 runs (10 atoms): 13 to 14 s each on 4 vCPUs (AMD EPYC), summing to 54 s.", "VASP, vdW-DF2 relaxation in a fixed cell for the elastic constants, 4 runs (10 atoms, 2,166 k-points): from 3.4 min (3 steps) to 14 min (4 steps) on 16 vCPUs (AMD EPYC), summing to 34 min.", "Together these used 9.1 vCPU-hours."]}}